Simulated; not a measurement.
{"formula": "NaLiHg2F6", "space_group": "R-3", "property": "electric field gradients and quadrupole couplings", "method": {"name": "r²SCAN", "program": "dft", "known_error": "These runs use's own PAW data, which differ from the ground state's."}, "notes": ["The gradients are for atoms at rest. Vzz is the tensor's principal value of largest size. A coupling is the size of eQVzz/h, for the isotope's tabulated quadrupole moment Q (Stone, IAEA, INDC(NDS)-0833, 2021).", "Spin–orbit coupling is left out, which can move the gradients at and beside Hg. In our tests it moved some heavy elements' by next to nothing, and Bi's in Bi₂Se₃ by over half.", "We haven't compared a gradient at Hg with measurement, so the known error doesn't cover it.", "The remaining notes are on the crystal's structure and ground state.", "The gap of a halide in r²SCAN is typically 25 to 35% too narrow, by our tests.", "With spin–orbit coupling a gap in r²SCAN is usually too narrow, so it needn't be nearer the real one than the gap without."], "values": {"sites": {"Na": {"Vzz_1e21_V_per_m2": 0.81, "asymmetry": 0.0, "isotope": "23Na", "quadrupole_coupling_size_MHz": 2.03, "highest_NQR_line_MHz": 1.01}, "Li": {"Vzz_1e21_V_per_m2": 0.053, "asymmetry": 0.0, "isotope": "7Li", "quadrupole_coupling_size_MHz": 0.051, "highest_NQR_line_MHz": 0.026}, "Hg": {"Vzz_1e21_V_per_m2": 28.9, "asymmetry": 0.0, "Vzz_axis": "along c", "isotope": "201Hg", "quadrupole_coupling_size_MHz": 270, "highest_NQR_line_MHz": 135}, "F": {"Vzz_1e21_V_per_m2": 8.2, "asymmetry": 0.44}}}, "structure": {"cell": {"a": 5.723, "c": 13.462}, "sites": [["Na", "3a", 0, 0, 0], ["Li", "3b", 0, 0, 0.5], ["Hg", "6c", 0, 0, 0.2681], ["F", "18f", 0.0318, 0.3021, 0.5845]], "relaxed_in": "r²SCAN", "starting_structure": "a calculated one from the Alexandria database"}, "ground_state": {"method": "r²SCAN", "program": "dft", "energy_above_hull_meV_per_atom": 35, "magnetic_order": "none"}, "run_times": {"this_property": ["r²SCAN single point with electric field gradients (10 atoms, 7×7×7 k-mesh): 21 s on 4 vCPUs (Intel Xeon)."]}}